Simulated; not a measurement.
{"formula": "TiCoSn", "space_group": "F-43m", "property": "relaxed structure and ground state", "method": {"name": "LAK", "program": "VASP 6.6.1", "in_general": "The crystal is relaxed with density functional theory in VASP, a plane-wave PAW code, using LAK, a meta-GGA functional, with spin. DFT starts from a learned potential's guess (PET-MAD or PET-OMat) where that lies near the starting structure, and from the starting structure too where the guess goes far. A few collinear magnetic orders are tried wherever a moment survives, and the relaxation keeps the starting symmetry unless such an order lowers it. All this is at 0 K, for perfectly ordered crystals, without zero-point energy, spin–orbit coupling, a Hubbard U or long-range dispersion forces. VASP gives the energies, forces and stresses, and our own optimiser moves the atoms and the cell, with the stress corrected for the finite cutoff."}, "caution": "Some of these results are doubtful; see the notes after them.", "values": {"volume_Å3_per_atom": 18.72, "density_g_per_cm3": 6.67, "formation_energy_eV_per_atom": -0.114, "band_gap_eV": 0.0, "magnetic_order": "ferrimagnetic", "net_spin_moment_μB_per_formula_unit": 0.02, "largest_atomic_spin_moment_μB": 1.68}, "structure": {"cell": {"a": 6.079}, "sites": [["Ti", "4a", 0, 0, 0], ["Co", "4c", 0.25, 0.25, 0.25], ["Sn", "4b", 0.5, 0.5, 0.5]], "relaxed_in": "LAK", "starting_structure": "a calculated one from the Materials Project", "before_relaxation": {"space_group": "F-43m", "cell": {"a": 5.951}, "sites": [["Ti", "4a", 0, 0, 0], ["Co", "4c", 0.25, 0.25, 0.25], ["Sn", "4b", 0.5, 0.5, 0.5]]}}, "notes_on_the_results": {"notes": ["Relaxed TiCoSn: space group F-43m, 3 atoms in the primitive cell, 18.72 Å³ per atom, 6.67 g/cm³", "Neighbours: Ti has 4 Co at 2.63 Å and 6 Sn at 3.04 Å. Co has 4 Ti at 2.63 Å and 4 Sn at 2.63 Å. Sn has 4 Co at 2.63 Å and 6 Ti at 3.04 Å.", "Formation energy: −0.114 eV per atom, from ω-Ti (space group P6/mmm, ferrimagnetic in LAK, unlike the real metal; LAK puts this form 16 meV per atom lower than hcp Ti), ferromagnetic fcc Co (space group Fm-3m; LAK puts this form 66 meV per atom lower than hcp Co) and grey Sn (space group Fd-3m).", "Magnetism: ferrimagnetic, with a net moment of 0.02 μB per formula unit (μ₀M = 0.004 T). Spins are opposed in half of the Co–Co pairs at 4.30 Å and in none at 6.08 Å. The moments within atomic spheres, whose radii are about 0.4 of each atom's shortest bond and so grow with it, are Ti −0.55; Co 1.59 and −1.68 μB.", "This is the lowest state found from eight collinear starts. On the structure relaxed from parallel spins, rougher runs with fewer k-points give the states these energies in meV per Co, by the share of pairs that are opposed: this order (3/4 of Co–Ti at 2.64 Å, none of Ti–Ti at 4.30 Å and half of Co–Co at 4.30 Å), −5.8; Co opposed to Ti (all of Co–Ti at 2.64 Å, none of Ti–Ti at 4.30 Å and none of Co–Co at 4.30 Å) (0.7 μB on Ti), 0; half of Co–Ti at 2.64 Å, none of Ti–Ti at 4.30 Å and 2/3 of Co–Co at 4.30 Å (0.2 μB on Ti), +17.3. With each relaxed and with the full k-points, this state lies 18.7 meV per Co below the state that parallel spins led to. Some spins of a parallel start turned over by themselves, so there is no relaxed parallel state to compare with. The list leaves out further states, from +20 up.", "This order shifts atoms by up to 0.06 Å, which is averaged out in the structure above.", "Band gap (LAK): none, so it is a metal. The density of states at the Fermi level, averaged over about 0.1 eV, is 0.46 per eV per atom. Its spin polarisation is 64%, in favour of the minority spin."]}, "run_times": {"this_calculation": ["The learned potential PET-OMat, first guess at the structure, which DFT may not use (3 atoms): 9 s on 4 vCPUs (AMD EPYC).", "VASP, LAK single point, 11 runs (light settings): from 97 s (3 atoms, 432 k-points) to 34 min (12 atoms, 108 k-points, spin-polarised) on 4 vCPUs (Intel Xeon), summing to 1.8 h.", "VASP, LAK single point, 2 runs (spin-polarised): 12 min (6 atoms, 1,000 k-points) and 28 min (12 atoms, 500 k-points) on 16 vCPUs (AMD EPYC).", "The learned potential PET-OMat, finite-difference Hessian to precondition DFT's relaxation, 6 runs: from 9 s to 11 s (both of those: 3 atoms) on 4 vCPUs (AMD EPYC), summing to 60 s.", "VASP, LAK relaxation (3 atoms, 7×7×7 k-mesh, spin-polarised, 4 steps): 9.8 min on 4 vCPUs (Intel Xeon).", "VASP, LAK relaxation, 5 runs (spin-polarised): from 8.0 min (3 atoms, 2,000 k-points, 3 steps) to 33 min (12 atoms, 5×5×5 k-mesh, 5 steps) on 16 vCPUs, summing to 1.7 h.", "VASP, LAK single point with band energies (12 atoms, 500 k-points, bands at 36 k-points, spin-polarised): 23 min on 16 vCPUs (Intel Xeon).", "Together these used 52 vCPU-hours."]}}